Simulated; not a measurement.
{"formula": "FeP4", "space_group": "P2_1/c", "property": "relaxed structure and ground state", "method": {"name": "r²SCAN", "program": "dft", "in_general": "The crystal is relaxed with density functional theory in a plane-wave PAW code, using r²SCAN, a meta-GGA functional, with spin. DFT starts from a learned potential's guess (PET-MAD or PET-OMat) where that lies near the starting structure, and from the starting structure too where the guess goes far. A few collinear magnetic orders are tried wherever a moment survives, and the relaxation keeps the starting symmetry unless such an order lowers it. All this is at 0 K, for perfectly ordered crystals, without zero-point energy, spin–orbit coupling, a Hubbard U or long-range dispersion forces.", "caveats": ["r²SCAN puts the magnetic metals Cr, Fe and Co too low in energy beside many of their compounds, so one that has been made can seem unstable, most of all where that element is among its competing phases. In our tests, the formation energies of CoSb, Co₂P, Zr₂Co, HfCo₂, FeGe, FeSi and Cr₃Si lay about 0.1 to 0.2 eV per atom above measured ones, but those of Pt's alloys with Cr or Fe (CrPt₃, FePt, FePt₃ and Fe₃Pt) lay about as far below."]}, "notes": ["r²SCAN puts the magnetic metals Cr, Fe and Co too low in energy beside many of their compounds, so one that has been made can seem unstable, most of all where that element is among its competing phases. In our tests, the formation energies of CoSb, Co₂P, Zr₂Co, HfCo₂, FeGe, FeSi and Cr₃Si lay about 0.1 to 0.2 eV per atom above measured ones, but those of Pt's alloys with Cr or Fe (CrPt₃, FePt, FePt₃ and Fe₃Pt) lay about as far below."], "values": {"volume_Å3_per_atom": 14.38, "density_g_per_cm3": 4.15, "formation_energy_eV_per_atom": -0.348, "cohesive_energy_eV_per_atom": 3.99, "band_gap_eV": 1.23, "least_direct_gap_eV": 1.26, "magnetic_order": "none"}, "structure": {"cell": {"a": 4.615, "b": 13.641, "c": 6.997, "beta": 101.57}, "sites": [["Fe", "2a", 0, 0, 0], ["Fe", "4e", 0.1426, 0.1695, 0.3812], ["P", "4e", 0.0725, 0.7249, 0.8644], ["P", "4e", 0.1961, 0.5535, 0.2506], ["P", "4e", 0.2636, 0.6129, 0.6953], ["P", "4e", 0.3455, 0.1072, 0.1465], ["P", "4e", 0.3686, 0.056, 0.5706], ["P", "4e", 0.4927, 0.2195, 0.9686]], "relaxed_in": "r²SCAN", "starting_structure": "a calculated one from the Materials Project", "before_relaxation": {"space_group": "P2_1/c", "cell": {"a": 4.608, "b": 13.618, "c": 6.985, "beta": 101.53}, "sites": [["Fe", "2a", 0, 0, 0], ["Fe", "4e", 0.1422, 0.1695, 0.3813], ["P", "4e", 0.0733, 0.7249, 0.8643], ["P", "4e", 0.1967, 0.5535, 0.2505], ["P", "4e", 0.264, 0.613, 0.6954], ["P", "4e", 0.3458, 0.1073, 0.1465], ["P", "4e", 0.3687, 0.0559, 0.5707], ["P", "4e", 0.4926, 0.2193, 0.9687]]}}, "notes_on_the_results": {"notes": ["Relaxed FeP₄: space group P2_1/c, 30 atoms in the primitive cell, 14.38 Å³ per atom, 4.15 g/cm³", "Neighbours: Fe1 and Fe2 have 6 P at 2.16 to 2.33 Å [FeP₆ octahedron, angles 78 to 102°]. P1, P2 and P4 have 2 P at 2.17 to 2.24 Å and 2 Fe at 2.22 to 2.33 Å. P3, P5 and P6 have 3 P at 2.17 to 2.29 Å and 1 Fe at 2.16 to 2.25 Å. The shortest Fe–Fe distance is 3.49 Å.", "Formation energy: −0.348 eV per atom, from ferromagnetic bcc Fe (space group Im-3m) and black P (space group Cmce; measured enthalpies usually start from red P or else from white P, which lies higher).", "Magnetism: no moments survive from a start with parallel spins.", "Band gap (r²SCAN): 1.23 eV, indirect, from a point near k = (0.18, 0, −0.43) to a point near k = (0.22, 0, −0.28). At their nearest, the two edges' k-points lie 0.16 Å⁻¹ apart. The least direct gap is 1.26 eV, at a point near k = (0.22, 0, −0.32). Here k is in the reciprocal axes of the conventional cell."]}, "run_times": {"this_calculation": ["The learned potential PET-OMat, first guess at the structure, which DFT may not use (30 atoms): 12 s on 4 vCPUs (AMD EPYC).", "r²SCAN single point, 2 runs (30 atoms): 9 s (108 k-points) and 10 s (20 k-points, spin-polarised) on 16 vCPUs (AMD EPYC).", "r²SCAN relaxation (30 atoms, 20 k-points, 6 steps): 10 s on 16 vCPUs (AMD EPYC).", "r²SCAN single point with band energies, 3 runs (30 atoms, 20 k-points): from 9 s (bands at 12 k-points) to 13 s (bands at 65 k-points) on 16 vCPUs (AMD EPYC), summing to 31 s.", "Together these used 17 vCPU-minutes."]}}